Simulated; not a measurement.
{"material": "amorphous SiO₂/largely crystalline HfO₂ with an oxide layer of 75% Li and 25% Na", "family": "dipole layers between amorphous silica and largely crystalline hafnia", "design": {"dopant": "Li", "codopant": "Na", "share": 25}, "added_cations_1e14_per_cm2": {"Li": 5.44, "Na": 1.81}, "method": "Learned potentials made this structure. NEP89 quenched the two films, and PET-MAD relaxed them, and then, with every mass set to 25 u, melted the middle of the stack at 5000 K, held it at 3200 K for 4.5 ps, cooled it to 1400 K in 9 ps and then to 100 K, and relaxed it. r²SCAN at 500 eV (PAW, Γ point, dipole correction) then relaxed it for up to 12 steps, towards 0.12 eV/Å. Atoms tagged 0 stayed where the potentials put them, and those tagged 2 moved as one body. The undoped stacks' and crystalline oxides' values were calculated beforehand in the DFT code, with the same PAW files. A threshold shift is the vacuum step of a blank, which is the same stack with a layer of HfO₂, less this stack's.", "check_against_measurements": "This method missed its check: for six elements, differences between mean shifts were 0.32 V off, where 0.25 was allowed and predicting no change gives 0.44. That supports a large change's direction, and not its size. The other quantities are unchecked. No measured shift was compared for Li. No measured shift was compared for Na.", "limits": "There is no silicon channel, gate metal or fixed charge, and the layer was put at the interface by hand. The potentials have no explicit long-range electrostatics. PET-MAD's energies favour large dipoles more than r²SCAN's do, so it probably exaggerates differences between layers. The slab's free faces can set its gap. The melt's height is fixed by an assumed volume for each oxide, which the added thickness mostly repeats.", "note": "This is one small glass. Its step scatters from glass to glass by 0.6 to 1.2 V, depending on the layer, so only the mean of many is a prediction. A state's shares are as the DFT code divides it among the atoms, and another division would give other shares.", "zero_of_the_shifts": "The blank only adds HfO₂ to HfO₂, which should shift nothing, yet its vacuum step lies 0.26 ± 0.05 V from that of the stack with no layer, for an unknown cause. So the zero of these shifts is unsure by about that much, and those from the blank were mostly more negative than the measured ones.", "threshold_shift_of_all_cells_V": {"mean": -1.028, "standard_error": 0.078, "cells": 127, "mean_from_the_stack_with_no_layer": -0.762}, "r2SCAN": {"vacuum_step_hafnia_less_silica_eV": -0.982, "slab_gap_eV": 4.213, "highest_filled_state_shares": {"Si": 0.04, "O": 0.93, "Hf": 0.0, "Li": 0.03, "Na": 0.0}, "lowest_empty_state_shares": {"Si": 0.02, "O": 0.42, "Hf": 0.49, "Li": 0.04, "Na": 0.03}, "threshold_shift_V": -0.993, "largest_force_left_eV_per_angstrom": 0.093, "dopants": {"Li": {"effective_coordination_number": 2.78, "oxygen_bond_angstrom": 1.917, "share_of_its_oxygens_on_Si": 0.8, "share_of_its_oxygens_on_Hf": 0.47}, "Na": {"effective_coordination_number": 3.77, "oxygen_bond_angstrom": 2.286, "share_of_its_oxygens_on_Si": 1.0, "share_of_its_oxygens_on_Hf": 0.0}}, "Si_O_Si_bridges": 42, "oxygens_on_one_Si": 12, "O_O_bonds": 0}, "structure_from_the_learned_potentials": {"cell_angstrom": [10.5, 10.5, 28.0], "elements": "Si Si O O O Si O Si Si O O Si O O Si O O O O O O Si O O Si Si Si Si O O O Si O O O O Si O Si O O O O O Si O O O Si O O Si O Si O O Si O O O Si O Si O O O O O Si O Si O O O O Hf O Hf O Hf O O Hf O Hf Hf O O Hf O O O Hf O Hf O Hf O O O Hf O Hf O Hf Hf O Hf O O O O O O O O O O O O Hf O O O O Hf Hf O O Hf O O O Hf Hf Hf O Hf O O Hf O O O O Li Li Na O Li O Li Li Li O Na", "tags": "011011000100011110110110101111011001110111111100100100111010000011000100212111112222122221121212211111221112212111212121221212121222212221112211111111111111", "positions_angstrom": [[5.265, 9.789, 6.402], [7.371, 5.89, 9.413], [0.998, 5.93, 13.475], [4.364, 3.748, 6.806], [8.369, 5.224, 10.599], [1.775, 4.481, 13.698], [2.082, 4.79, 7.457], [4.171, 7.804, 8.415], [0.012, 1.104, 7.128], [5.486, 0.328, 10.854], [4.382, 6.175, 8.134], [0.307, 8.926, 6.137], [2.952, 1.602, 7.611], [0.047, 0.64, 14.322], [9.218, 9.172, 11.409], [9.293, 0.353, 11.23], [7.126, 6.251, 13.152], [5.263, 8.869, 7.779], [9.813, 3.108, 11.157], [7.902, 2.117, 12.77], [6.665, 4.502, 8.927], [3.708, 8.077, 11.56], [1.795, 2.935, 9.333], [0.81, 10.486, 6.24], [0.171, 9.783, 15.229], [8.231, 9.89, 6.374], [0.811, 6.861, 12.138], [5.569, 6.192, 13.538], [2.856, 4.263, 12.459], [3.604, 9.644, 12.201], [0.596, 0.721, 8.626], [8.668, 1.92, 11.377], [0.817, 3.156, 13.646], [3.448, 6.298, 5.766], [4.139, 8.991, 5.475], [7.856, 8.884, 12.176], [4.028, 0.586, 11.336], [7.564, 2.288, 10.182], [2.056, 1.378, 8.944], [2.261, 7.428, 11.744], [9.29, 8.486, 9.919], [9.35, 8.854, 15.156], [6.494, 7.061, 9.969], [5.193, 4.508, 13.384], [9.871, 4.587, 10.46], [4.017, 1.907, 12.41], [1.498, 8.148, 5.346], [10.365, 4.466, 8.933], [0.23, 2.205, 14.818], [6.758, 9.815, 5.715], [2.825, 8.132, 7.556], [6.257, 3.172, 9.769], [8.307, 6.558, 8.226], [2.994, 7.885, 5.949], [3.984, 8.198, 9.966], [2.84, 0.702, 10.194], [4.325, 3.56, 12.321], [8.932, 0.849, 6.765], [10.355, 8.214, 12.241], [9.318, 9.075, 5.448], [3.603, 5.219, 7.026], [0.397, 2.699, 7.018], [4.455, 2.186, 7.413], [5.073, 0.924, 6.576], [5.326, 3.679, 11.027], [0.313, 5.752, 11.073], [5.297, 2.321, 8.812], [10.45, 8.149, 7.555], [1.056, 3.74, 8.127], [4.82, 7.175, 12.321], [9.045, 8.014, 8.385], [8.076, 9.159, 7.807], [2.081, 5.723, 22.594], [1.165, 2.111, 16.125], [9.076, 5.723, 22.591], [8.959, 8.578, 17.266], [5.12, 6.818, 14.903], [3.791, 6.073, 18.599], [0.269, 4.525, 17.118], [7.324, 0.755, 18.447], [9.07, 2.914, 22.65], [2.075, 0.472, 22.6], [0.328, 1.764, 22.228], [0.331, 0.511, 20.645], [8.924, 3.52, 17.199], [9.083, 9.602, 21.131], [9.081, 0.474, 22.602], [0.327, 3.237, 20.842], [3.828, 7.013, 22.227], [7.188, 2.193, 16.883], [5.549, 7.178, 18.784], [5.578, 8.163, 22.654], [7.314, 6.052, 18.54], [5.574, 0.472, 22.587], [2.099, 8.589, 17.259], [7.336, 0.505, 20.644], [2.079, 4.35, 21.123], [9.044, 7.133, 18.766], [2.144, 4.635, 18.911], [2.015, 1.938, 18.575], [5.596, 3.379, 17.464], [9.218, 1.916, 18.412], [9.074, 4.348, 21.125], [7.314, 5.759, 20.644], [0.313, 6.023, 18.52], [3.82, 0.812, 18.448], [9.324, 2.841, 15.312], [5.571, 4.352, 21.127], [2.081, 2.915, 22.651], [7.286, 7.446, 16.971], [2.078, 8.165, 22.653], [0.315, 7.531, 17.079], [2.024, 9.876, 18.895], [7.269, 4.697, 17.006], [7.333, 8.483, 20.842], [9.058, 9.886, 18.942], [5.574, 5.721, 22.605], [7.222, 9.918, 16.975], [3.816, 0.503, 20.639], [8.998, 4.633, 18.993], [5.579, 9.594, 21.124], [5.571, 2.913, 22.651], [2.056, 7.158, 18.808], [3.83, 8.479, 20.834], [5.578, 9.851, 18.951], [3.823, 1.763, 22.22], [2.256, 3.553, 17.062], [3.826, 3.227, 20.826], [5.628, 4.628, 19.052], [7.328, 7.012, 22.229], [0.331, 8.483, 20.832], [0.333, 5.76, 20.64], [7.321, 3.233, 20.832], [0.386, 0.788, 18.565], [0.331, 7.016, 22.222], [2.08, 9.601, 21.125], [3.833, 5.756, 20.643], [5.546, 8.582, 17.32], [3.876, 9.926, 16.981], [0.144, 10.153, 16.88], [7.324, 1.766, 22.223], [9.084, 8.163, 22.654], [3.949, 2.265, 16.951], [4.035, 4.766, 17.088], [1.643, 9.097, 15.166], [8.348, 7.773, 13.76], [7.804, 2.225, 14.59], [6.686, 0.169, 12.695], [3.734, 7.442, 16.993], [6.786, 7.43, 11.704], [5.59, 1.879, 18.846], [3.741, 5.925, 15.623], [7.427, 4.557, 12.399], [2.95, 9.644, 14.039], [2.43, 4.524, 15.165], [6.568, 9.387, 9.644]]}, "structure_after_r2SCAN": {"cell_angstrom": [10.5, 10.5, 28.0], "elements": "Si Si O O O Si O Si Si O O Si O O Si O O O O O O Si O O Si Si Si Si O O O Si O O O O Si O Si O O O O O Si O O O Si O O Si O Si O O Si O O O Si O Si O O O O O Si O Si O O O O Hf O Hf O Hf O O Hf O Hf Hf O O Hf O O O Hf O Hf O Hf O O O Hf O Hf O Hf Hf O Hf O O O O O O O O O O O O Hf O O O O Hf Hf O O Hf O O O Hf Hf Hf O Hf O O Hf O O O O Li Li Na O Li O Li Li Li O Na", "tags": "011011000100011110110110101111011001110111111100100100111010000011000100212111112222122221121212211111221112212111212121221212121222212221112211111111111111", "positions_angstrom": [[5.265, 9.789, 6.402], [7.352, 5.9, 9.398], [0.937, 5.977, 13.421], [4.364, 3.748, 6.806], [8.344, 5.256, 10.594], [1.688, 4.512, 13.597], [2.082, 4.79, 7.457], [4.171, 7.804, 8.415], [0.012, 1.104, 7.128], [5.482, 0.349, 10.885], [4.382, 6.175, 8.134], [0.307, 8.926, 6.137], [2.952, 1.602, 7.611], [-0.137, 0.746, 14.211], [9.166, 9.191, 11.39], [9.227, 0.375, 11.236], [7.048, 6.24, 13.135], [5.263, 8.869, 7.779], [9.764, 3.132, 11.144], [7.846, 2.166, 12.769], [6.665, 4.502, 8.927], [3.669, 8.102, 11.539], [1.797, 2.934, 9.331], [0.81, 10.486, 6.24], [-0.02, 9.89, 15.117], [8.231, 9.89, 6.374], [0.759, 6.912, 12.094], [5.484, 6.204, 13.499], [2.78, 4.283, 12.372], [3.576, 9.662, 12.191], [0.596, 0.721, 8.626], [8.618, 1.948, 11.384], [0.69, 3.223, 13.537], [3.448, 6.298, 5.766], [4.139, 8.991, 5.475], [7.789, 8.869, 12.116], [4.016, 0.601, 11.338], [7.526, 2.304, 10.188], [2.056, 1.378, 8.944], [2.206, 7.484, 11.704], [9.279, 8.501, 9.911], [9.16, 8.962, 15.036], [6.449, 7.069, 9.921], [5.098, 4.524, 13.366], [9.841, 4.608, 10.446], [3.962, 1.932, 12.391], [1.498, 8.148, 5.346], [10.365, 4.466, 8.933], [0.059, 2.305, 14.714], [6.758, 9.815, 5.715], [2.825, 8.132, 7.556], [6.23, 3.189, 9.772], [8.307, 6.558, 8.226], [2.994, 7.885, 5.949], [3.961, 8.232, 9.951], [2.843, 0.703, 10.186], [4.259, 3.583, 12.285], [8.932, 0.849, 6.765], [10.309, 8.26, 12.224], [9.318, 9.075, 5.448], [3.603, 5.219, 7.026], [0.397, 2.699, 7.018], [4.455, 2.186, 7.413], [5.073, 0.924, 6.576], [5.276, 3.702, 11.006], [0.276, 5.796, 11.03], [5.297, 2.321, 8.812], [10.45, 8.149, 7.555], [1.056, 3.74, 8.127], [4.766, 7.159, 12.26], [9.045, 8.014, 8.385], [8.076, 9.159, 7.807], [1.881, 5.878, 22.46], [0.978, 2.206, 16.032], [8.877, 5.878, 22.457], [8.77, 8.702, 17.155], [5.002, 6.871, 14.833], [3.599, 6.206, 18.468], [0.089, 4.647, 16.989], [7.139, 0.884, 18.306], [8.87, 3.069, 22.516], [1.876, 0.628, 22.466], [0.128, 1.92, 22.094], [0.132, 0.666, 20.511], [8.742, 3.652, 17.068], [8.883, 9.757, 20.997], [8.882, 0.629, 22.468], [0.127, 3.392, 20.708], [3.629, 7.168, 22.093], [7.0, 2.304, 16.727], [5.355, 7.316, 18.653], [5.378, 8.318, 22.52], [7.121, 6.178, 18.403], [5.374, 0.628, 22.453], [1.912, 8.708, 17.14], [7.137, 0.661, 20.51], [1.88, 4.506, 20.989], [8.852, 7.27, 18.642], [1.944, 4.78, 18.789], [1.827, 2.077, 18.476], [5.406, 3.499, 17.337], [9.026, 2.048, 18.273], [8.874, 4.503, 20.991], [7.115, 5.914, 20.511], [0.122, 6.153, 18.386], [3.636, 0.935, 18.319], [9.16, 2.964, 15.192], [5.372, 4.508, 20.993], [1.881, 3.07, 22.517], [7.1, 7.568, 16.846], [1.879, 8.32, 22.519], [0.124, 7.644, 16.95], [1.826, 10.017, 18.758], [7.087, 4.817, 16.874], [7.133, 8.638, 20.708], [8.861, 10.025, 18.811], [5.374, 5.876, 22.471], [7.031, 10.042, 16.843], [3.617, 0.659, 20.505], [8.809, 4.772, 18.855], [5.38, 9.749, 20.99], [5.371, 3.068, 22.517], [1.863, 7.301, 18.683], [3.63, 8.634, 20.7], [5.382, 9.995, 18.812], [3.624, 1.919, 22.087], [2.069, 3.661, 16.964], [3.626, 3.382, 20.692], [5.444, 4.767, 18.918], [7.128, 7.167, 22.095], [0.132, 8.638, 20.698], [0.133, 5.915, 20.506], [7.121, 3.388, 20.698], [0.202, 0.93, 18.434], [0.132, 7.172, 22.089], [1.88, 9.756, 20.991], [3.633, 5.911, 20.509], [5.357, 8.695, 17.191], [3.682, 10.049, 16.848], [-0.064, 10.268, 16.758], [7.124, 1.922, 22.089], [8.884, 8.318, 22.52], [3.758, 2.373, 16.839], [3.846, 4.881, 16.986], [1.454, 9.215, 15.054], [8.229, 7.781, 13.722], [7.614, 2.243, 14.603], [6.687, 0.17, 12.716], [3.535, 7.556, 16.853], [6.737, 7.4, 11.664], [5.412, 2.016, 18.717], [3.558, 6.033, 15.513], [7.426, 4.532, 12.455], [2.775, 9.786, 13.957], [2.329, 4.546, 15.061], [6.558, 9.406, 9.66]]}, "run_times": ["melt and quench of 2 cells with the learned potential PET-MAD, 64 runs (156 atoms): 2,222 to 4,991 s each on 4 vCPUs (AMD EPYC, Intel Xeon).", "r²SCAN relaxation, 127 runs (156 atoms): 95 to 758 s each on 16 vCPUs (AMD EPYC, Intel Xeon).", "HSE06 single point, 4 runs (156 atoms): 324 to 595 s each on 16 vCPUs (AMD EPYC, Intel Xeon)."]}